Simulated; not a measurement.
{"title": "SiH₂Cl₂(g) → SiHCl₂* + H*, at the two atoms of one dimer (bare Si and bare Si) on Si₀.₅Ge₀.₅(001)-2×1, strained to the lattice of Si (−2.0%)", "sort": "dissociative adsorption", "process": "epitaxy on Si₀.₅Ge₀.₅ from the vapour, or its doping, pretreatment or contamination", "equation": "SiH₂Cl₂(g) → SiHCl₂* + H*", "surface": "Si₀.₅Ge₀.₅(001)-2×1, strained to the lattice of Si (−2.0%): rows of dimers, eight to a cell. It is clean. The site is the two atoms of one dimer (Si and Si), which are bare. In the equation, * marks a group on the surface.", "molecules": ["dichlorosilane"], "series": [{"series": "dissociative adsorption, as the crystal changes (reaction: SiH₂Cl₂(g) → SiHCl₂* + H*; face: (001)-2×1; cover of the other sites: none; strain: that of growth on Si; at the two atoms of one dimer (bare Si and bare Si))", "what_changes": "the crystal", "here": "Si₀.₅Ge₀.₅"}, {"series": "dissociative adsorption, as the reaction changes (crystal: Si₀.₅Ge₀.₅; face: (001)-2×1; cover of the other sites: none; strain: that of growth on Si; at the two atoms of one dimer (bare Si and bare Si))", "what_changes": "the reaction", "here": "SiH₂Cl₂(g) → SiHCl₂* + H*"}, {"series": "dissociative adsorption, as the site's atoms change (reaction: SiH₂Cl₂(g) → SiHCl₂* + H*; crystal: Si₀.₅Ge₀.₅; face: (001)-2×1; cover of the other sites: none; site: the two atoms of one dimer; strain: that of growth on Si)", "what_changes": "the site's atoms", "here": "at the two atoms of one dimer (bare Si and bare Si)"}, {"series": "dissociative adsorption, as the strain changes (reaction: SiH₂Cl₂(g) → SiHCl₂* + H*; crystal: Si₀.₅Ge₀.₅; face: (001)-2×1; cover of the other sites: none; at the two atoms of one dimer (bare Si and bare Si))", "what_changes": "the strain", "here": "that of growth on Si"}], "method": {"slab": "The slab has 7 atomic layers, and was built, before its strain, at the weighted mean of the r²SCAN+rVV10 lattice constants of Si and Ge. Its atoms are in one fixed random arrangement, apart from the site's, and other arrangements would give other values. Its lowest two layers are held, as is the underside's ending of H. The top's reconstruction and cover were chosen, and weren't tested against others. For this record DFT relaxed all but the 64 held atoms of the slab's 144 (Ge₅₅Si₅₇H₃₂), in a periodic cell of 15.37 by 15.37 Å at 90° (2.36 nm²) that is 27.5 Å high.", "dft": "Plane-wave PAW DFT in our DFT code, with a cutoff of 510 eV (around which the plane waves fade out), the single k-point (0.25, 0.25), Gaussian smearing of 0.02 eV and a dipole correction. Each gas is one molecule in a box, at the same cutoff. Structures were converged on r²SCAN+rVV10's own forces, to 0.03 eV/Å unless a doubt says otherwise, by our optimiser, in which a learned potential only chooses the next point. Each energy is then a single point with a search for lower electronic states, magnetic ones included. The values in HSE06-D3(BJ), rev-vdW-DF2 and RPBE are such single points on r²SCAN+rVV10's structures, and not those methods' own minima or saddles. RPBE has no dispersion term, so can put a state that dispersion binds, as it does a large adsorbed molecule, far too high.", "search": "Paths were searched with the potential PET-MAD (PET-MAD-S 1.6, learned from r²SCAN without spin), with D3(BJ) added. From 2 choices of reacting atoms it relaxed 202 poses with the bonds half made, tried to climb from 21 of them to saddles, and drove the bonds from 20 other starts, and found 19 paths, repeats included. Some of those tries were on this slab with its other bare atoms of group IV capped by H, since the potential can let them catch the fragments. A saddle from there was only a first guess on the bare slab. 4 of the lowest paths were then tried in DFT. The record gives one that runs downhill from the gas if there is one, and otherwise the lowest, preferring those without side reactions. Each saddle has a negative curvature in DFT, and was followed down on both sides. A lower path, or another reaction altogether, may exist. Any barrier between the gas and the path's start wasn't searched for in DFT.", "zero_point_terms": "They are harmonic, from the vibrations of 11 atoms at and around the reacting bonds, with all the others held. Each is for r²SCAN+rVV10's own states, and needn't suit a method whose value is between others.", "warnings": "The optimiser's points go through the program's interface for dynamics, which can warn of a trajectory's energy whenever the search jumps to an unrelated structure. A real change of electronic state at a given structure shows against its single point, and is then listed as a doubt."}, "known_errors": ["This sort of step missed our check against measurements. Against 3 measured activation energies of hydrides' and HCl's sticking on Si(001) and Ge(001), with zero-point terms added and the lowest of our mechanisms for each, r²SCAN+rVV10 was off by 0.33 eV on average (98% of their mean size), and too low in each. On the same structures the error was 0.26 eV (77%) in HSE06-D3(BJ), 0.21 eV (62%) in rev-vdW-DF2, 0.19 eV (57%) in RPBE. An apparent activation energy of sticking is only a rough measure of the saddle's energy from the gas.", "In 94 random steps of this kind, a second search with two to four times the tries found a path more than 0.1 eV lower, or one with no barrier, in 6, where barriers averaged 1.0 eV. Six slower ones hadn't ended, and neither search can find a mechanism that wasn't among its routes.", "On our structures, mostly of non-metals, VASP's single points repeated 133 of r²SCAN+rVV10's barriers to 0.008 eV on average (1% of their mean size), and 159 reaction energies to 0.012 eV (1%). A finer k-mesh moved such values by under 0.01 eV on average (under 1%), and by 0.17 eV at most.", "Energies are electronic ones, extrapolated to no smearing, with no zero-point, thermal or entropy terms and no spin–orbit coupling. They hold for this slab and coverage, and the slab's size wasn't varied for this case."], "doubts": ["Some of these results are doubtful; see the notes after them."], "reacting_bonds": {"site_and_mechanism": "SiHCl₂ goes to a surface Si atom and H to the other", "bonds_to_form": ["Si145–Si11", "H148–Si12"], "bonds_to_break": ["Si145–H148"]}, "outcome": "One saddle was found on the path.", "values": [{"quantity": "barrier", "definition": "The energy of the saddle less that of the adsorbed complex. The path itself starts 0.09 eV above the latter, and no barrier between those two was calculated.", "eV": {"r²SCAN+rVV10": 0.26, "HSE06-D3(BJ)": 0.29, "rev-vdW-DF2": 0.35, "RPBE": 0.24}, "agreement": "The slab's 3 methods with dispersion span 0.09 eV, or 35% of r²SCAN+rVV10's value.", "zero_point_term_to_add_eV": {"r²SCAN+rVV10": -0.02}}, {"quantity": "saddle's energy from the gas", "definition": "The energy of the saddle less that of the reactants apart. It's negative where the saddle lies below the gas's level.", "eV": {"r²SCAN+rVV10": -0.21, "HSE06-D3(BJ)": -0.34, "rev-vdW-DF2": -0.09, "RPBE": 0.45}, "agreement": "The slab's 3 methods with dispersion agree on the sign, and span 0.25 eV, or 119% of r²SCAN+rVV10's value. RPBE, without dispersion, has the opposite sign to r²SCAN+rVV10.", "zero_point_term_to_add_eV": {"r²SCAN+rVV10": -0.01}}, {"quantity": "reverse barrier", "definition": "The energy of the saddle less that of the path's end.", "eV": {"r²SCAN+rVV10": 2.12, "HSE06-D3(BJ)": 2.11, "rev-vdW-DF2": 1.97, "RPBE": 1.97}, "agreement": "The slab's 3 methods with dispersion span 0.15 eV, or 7% of r²SCAN+rVV10's value.", "zero_point_term_to_add_eV": {"r²SCAN+rVV10": -0.03}}, {"quantity": "largest rise", "definition": "Each method's own largest rise from one state to a later one, between the reactants and the products, among the states that it calculated. In r²SCAN+rVV10 it's from the adsorbed complex to the saddle.", "eV": {"r²SCAN+rVV10": 0.26, "HSE06-D3(BJ)": 0.29, "rev-vdW-DF2": 0.35, "RPBE": 0.45}, "agreement": "The slab's 3 methods with dispersion span 0.09 eV, or 35% of r²SCAN+rVV10's value.", "zero_point_term_to_add_eV": {"r²SCAN+rVV10": -0.02}}, {"quantity": "adsorption energy", "definition": "The energy of the adsorbed complex less that of the reactants apart. It's negative where the gas binds, before it reacts. Only places near the reacting sites were searched.", "eV": {"r²SCAN+rVV10": -0.47, "HSE06-D3(BJ)": -0.63, "rev-vdW-DF2": -0.44, "RPBE": 0.21}, "agreement": "The slab's 3 methods with dispersion agree on the sign, and span 0.19 eV, or 40% of r²SCAN+rVV10's value. RPBE, without dispersion, has the opposite sign to r²SCAN+rVV10.", "zero_point_term_to_add_eV": {"r²SCAN+rVV10": 0.01}}, {"quantity": "reaction energy", "definition": "The energy of the path's end less that of the reactants apart. It's negative where the step releases energy. The product is the minimum in which this path ends, and may not be the lowest.", "eV": {"r²SCAN+rVV10": -2.32, "HSE06-D3(BJ)": -2.45, "rev-vdW-DF2": -2.06, "RPBE": -1.52}, "agreement": "The slab's 3 methods with dispersion agree on the sign, and span 0.39 eV, or 17% of r²SCAN+rVV10's value. RPBE, without dispersion, has the same sign as r²SCAN+rVV10.", "zero_point_term_to_add_eV": {"r²SCAN+rVV10": 0.02}}, {"quantity": "reaction energy to the lowest product found", "definition": "The same equation's energy, to the lowest product of a separate search over sites and conformers, which a learned potential proposed and DFT relaxed. No path to that product was calculated. This case's series take this value. Its route or site, before it relaxed: SiHCl₂ goes to a surface Si atom and H to the other. In it Si11 is bonded to Si145, Si27, Ge23 and Si12; Si12 is bonded to H148, Ge28, Ge24 and Si11; Si145 is bonded to H149, Cl147, Cl146 and Si11; H148 is bonded to Si12. It's the lower of the two in r²SCAN+rVV10, but in RPBE the product of the plain reaction energy lies lower.", "eV": {"r²SCAN+rVV10": -2.41, "HSE06-D3(BJ)": -2.56, "rev-vdW-DF2": -2.15, "RPBE": -1.45}, "agreement": "The slab's 3 methods with dispersion agree on the sign, and span 0.41 eV, or 17% of r²SCAN+rVV10's value. RPBE, without dispersion, has the same sign as r²SCAN+rVV10."}], "rate_constants": {"about": "log₁₀ of rates in s⁻¹ over one saddle at one site, by harmonic transition-state theory. Each takes its method's energies, and r²SCAN+rVV10's quantum vibrations of the atoms that the zero-point terms cover, with those under 50 cm⁻¹ raised to that. The spread is that of the methods with dispersion. It isn't the whole error, since tunnelling, other paths, anharmonic motion and the other atoms' entropy are left out. None is given where a barrier is too low for the theory, or from a molecule that the method binds by under 3kT. They haven't been checked against measurements, and aren't rates of growth or etching.", "tables": [{"of": "From the gas over the saddle. It's for a free site and an ideal gas at 1 Torr, and holds while adsorbed molecules mostly desorb again. None is given where they would mostly fill the site.", "rates": [{"celsius": 400, "log10_per_second": {"r²SCAN+rVV10": 2.3, "HSE06-D3(BJ)": 3.3, "rev-vdW-DF2": 1.4, "RPBE": -2.6}, "spread_in_decades": 1.9}, {"celsius": 600, "log10_per_second": {"r²SCAN+rVV10": 2.1, "HSE06-D3(BJ)": 2.9, "rev-vdW-DF2": 1.4, "RPBE": -1.7}, "spread_in_decades": 1.5}, {"celsius": 800, "log10_per_second": {"r²SCAN+rVV10": 2.0, "HSE06-D3(BJ)": 2.7, "rev-vdW-DF2": 1.5, "RPBE": -1.1}, "spread_in_decades": 1.2}, {"celsius": 1000, "log10_per_second": {"r²SCAN+rVV10": 2.0, "HSE06-D3(BJ)": 2.5, "rev-vdW-DF2": 1.5, "RPBE": -0.6}, "spread_in_decades": 1.0}]}, {"of": "From the adsorbed complex over the saddle. The molecule can desorb instead, so this doesn't rank gases by how readily they react.", "rates": [{"celsius": 400, "log10_per_second": {"r²SCAN+rVV10": 9.9, "HSE06-D3(BJ)": 9.8, "rev-vdW-DF2": 9.3, "RPBE": null}, "spread_in_decades": 0.6}, {"celsius": 600, "log10_per_second": {"r²SCAN+rVV10": 10.3, "HSE06-D3(BJ)": 10.2, "rev-vdW-DF2": 9.9, "RPBE": null}, "spread_in_decades": 0.4}, {"celsius": 800, "log10_per_second": {"r²SCAN+rVV10": 10.6, "HSE06-D3(BJ)": 10.5, "rev-vdW-DF2": 10.2, "RPBE": null}, "spread_in_decades": 0.4}, {"celsius": 1000, "log10_per_second": {"r²SCAN+rVV10": 10.8, "HSE06-D3(BJ)": 10.7, "rev-vdW-DF2": 10.5, "RPBE": null}, "spread_in_decades": 0.3}]}, {"of": "Backwards from the path's end over the saddle.", "rates": [{"celsius": 400, "log10_per_second": {"r²SCAN+rVV10": -2.8, "HSE06-D3(BJ)": -2.7, "rev-vdW-DF2": -1.7, "RPBE": -1.7}, "spread_in_decades": 1.1}, {"celsius": 600, "log10_per_second": {"r²SCAN+rVV10": 0.8, "HSE06-D3(BJ)": 0.9, "rev-vdW-DF2": 1.7, "RPBE": 1.7}, "spread_in_decades": 0.9}, {"celsius": 800, "log10_per_second": {"r²SCAN+rVV10": 3.1, "HSE06-D3(BJ)": 3.2, "rev-vdW-DF2": 3.8, "RPBE": 3.8}, "spread_in_decades": 0.7}, {"celsius": 1000, "log10_per_second": {"r²SCAN+rVV10": 4.7, "HSE06-D3(BJ)": 4.7, "rev-vdW-DF2": 5.2, "RPBE": 5.2}, "spread_in_decades": 0.5}]}]}, "notes": ["Some of this surface's bare mixed dimers have Si up, as a row's tilts were started alternating. ", "HSE06-D3(BJ)'s values are less sure, since the program warned of the surface before the step, the saddle, the path's end and the adsorbed complex (dispersion reference change)."], "states": {"about": "All of these are r²SCAN+rVV10's, unless a key names another method. An atom's number is its place in the cell, and a bonded neighbour is any atom within about 1.3 times the sum of the covalent radii, which at a saddle can be a mere contact. Energies count from the surface before the step, with any arriving gas far away. An imaginary wavenumber is from DFT's curvature along a direction that the optimiser's model gave, so its size is a lower limit. Stiff vibrations are the harmonic ones above 1300 cm⁻¹, of the atoms around the reacting bonds alone. Bader's charges are left out where their basins were doubtful, and on a slab with covalent bonds between like atoms, where their signs can mislead. Löwdin's are on another scale, and are too positive by the electrons that their orbitals miss, as their mean shows. A slab's gap and edges are those of the whole thin slab at its k-points, surface states and underside included, so they aren't the material's own. Those points omit Γ, so they can overstate even the slab's gap, and serve only to compare states. Where a molecule has no bound empty level, its LUMO is a state of its box. The dipole is the whole cell's, and is positive where its positive end is on top.", "in_order": [{"state": "the surface before the step", "is": "a minimum", "bonded_neighbours_Å": {"Si11": "Si12 2.34, Si27 2.38, Ge23 2.42", "Si12": "Si11 2.34, Ge24 2.35, Ge28 2.36"}, "loewdin_charges_e": {"Si11": -0.1, "Si12": 0.27, "mean of all atoms": 0.04}, "gap_eV": {"r²SCAN+rVV10": 0.78, "HSE06-D3(BJ)": 1.16}, "band_edges_from_the_vacuum_eV": {"r²SCAN+rVV10": {"highest_filled": -5.28, "lowest_empty": -4.5}, "HSE06-D3(BJ)": {"highest_filled": -5.42, "lowest_empty": -4.26}}, "dipole_e_Å": -0.24}, {"state": "the arriving gas", "is": "a molecule of SiH₂Cl₂", "lengths_Å": {"Si145–H148": 1.47}, "stiff_vibrations_per_cm": [2268, 2280], "bonded_neighbours_Å": {"Si145": "H148 1.47, H149 1.47, Cl146 2.04, Cl147 2.04", "H148": "Si145 1.47"}, "loewdin_charges_e": {"Si145": 0.97, "H148": -0.08, "mean of all atoms": 0.07}, "homo_lumo_gap_eV": {"r²SCAN+rVV10": 7.38, "HSE06-D3(BJ)": 8.03}}, {"state": "the adsorbed complex", "is": "a minimum off the path, the lowest that was found with the gas whole, which may lie at another site", "energy_eV": -0.47, "lengths_Å": {"Si145–H148": 1.47, "Cl146–Si13": 2.77, "Si145–Ge16": 3.76}, "stiff_vibrations_per_cm": [2264, 2298], "bonded_neighbours_Å": {"Si13": "Si29 2.32, Si25 2.33, Ge14 2.47", "Ge16": "Si15 2.44, Ge28 2.51, Ge32 2.51", "Si145": "H149 1.47, H148 1.47, Cl147 2.03, Cl146 2.08", "Cl146": "Si145 2.08", "H148": "Si145 1.47"}, "loewdin_charges_e": {"Si13": 0.27, "Ge16": -0.15, "Si145": 0.92, "Cl146": -0.15, "H148": -0.09, "mean of all atoms": 0.04}, "gap_eV": {"r²SCAN+rVV10": 0.82, "HSE06-D3(BJ)": 1.2}, "dipole_e_Å": -0.06}, {"state": "the path's start", "is": "a minimum", "energy_eV": -0.38, "lengths_Å": {"Si145–Si11": 3.71, "H148–Si12": 1.88, "Si145–H148": 1.53}}, {"state": "the saddle", "is": "a saddle", "energy_eV": -0.21, "lengths_Å": {"Si145–Si11": 2.82, "H148–Si12": 1.66, "Si145–H148": 1.62}, "angles_deg": {"H148–Si145–Si11": 82, "Si145–H148–Si12": 116}, "imaginary_wavenumber_per_cm": 81, "stiff_vibrations_per_cm": [1308, 1590, 2257], "bonded_neighbours_Å": {"Si11": "Si27 2.36, Si12 2.38, Si145 2.82, Ge23 2.40", "Si12": "H148 1.66, Ge28 2.37, Ge24 2.38, Si11 2.38, Si145 2.79", "Si145": "H149 1.47, H148 1.62, Cl146 2.04, Cl147 2.08, Si12 2.79, Si11 2.82", "H148": "Si145 1.62, Si12 1.66"}, "loewdin_charges_e": {"Si11": -0.15, "Si12": 0.27, "Si145": 0.94, "H148": -0.06, "mean of all atoms": 0.04}, "gap_eV": {"r²SCAN+rVV10": 0.81, "HSE06-D3(BJ)": 1.19}, "dipole_e_Å": -0.3}, {"state": "the path's end", "is": "a minimum", "energy_eV": -2.32, "lengths_Å": {"Si145–Si11": 2.32, "H148–Si12": 1.49, "Si145–H148": 3.95}, "stiff_vibrations_per_cm": [2165, 2204], "bonded_neighbours_Å": {"Si11": "Si145 2.32, Si27 2.34, Si12 2.39, Ge23 2.38", "Si12": "H148 1.49, Ge28 2.38, Ge24 2.38, Si11 2.39", "Si145": "H149 1.48, Cl146 2.05, Cl147 2.06, Si11 2.32", "H148": "Si12 1.49"}, "loewdin_charges_e": {"Si11": 0.02, "Si12": 0.2, "Si145": 0.81, "H148": -0.04, "mean of all atoms": 0.04}, "gap_eV": {"r²SCAN+rVV10": 0.8, "HSE06-D3(BJ)": 1.19}, "dipole_e_Å": -0.35}]}, "structures": {"about": "Positions in Å of the reacting groups and the atoms that hold them, with the vacuum along +z. The slab is periodic in its plane, so two bonded atoms may be printed a cell apart. The minima and saddles are r²SCAN+rVV10's.", "the path's start": "Si11 8.33 7.81 15.63; Si12 10.59 7.72 14.92; Ge23 7.80 5.94 14.19; Ge24 11.48 5.66 14.17; Si27 7.84 9.54 14.06; Ge28 11.45 9.72 13.98; Si145 11.15 8.22 17.99; Cl146 10.62 6.42 18.75; Cl147 12.86 8.91 18.84; H148 11.52 7.98 16.53; H149 10.06 9.20 18.10", "the saddle": "Si11 8.35 7.80 15.51; Si12 10.66 7.73 14.96; Ge23 7.80 5.89 14.16; Ge24 11.46 5.64 14.15; Si27 7.84 9.57 14.05; Ge28 11.46 9.75 14.00; Si145 10.14 8.02 17.68; Cl146 9.45 6.22 18.33; Cl147 11.74 8.40 18.95; H148 11.24 7.86 16.51; H149 9.36 9.26 17.84", "the path's end": "Si11 8.51 7.79 15.25; Si12 10.90 7.74 15.29; Ge23 7.79 5.83 14.11; Ge24 11.45 5.72 14.16; Si27 7.84 9.63 13.98; Ge28 11.45 9.69 14.03; Si145 7.48 7.93 17.33; Cl146 8.15 6.42 18.54; Cl147 7.93 9.76 18.17; H148 11.38 7.82 16.70; H149 6.00 7.83 17.28"}, "notes_on_the_results": {"doubts": ["The program warned of the lowest product in HSE06-D3(BJ) (dispersion reference change)."]}, "run_times": ["relaxations with the learned potential PET-MAD and D3(BJ) (144 atoms): 28 s on 8 vCPUs (Intel Xeon).", "r²SCAN+rVV10 relaxation in our DFT code, with the learned potential PET-MAD choosing the steps, 10 runs (144 to 149 atoms): 52 to 267 s each on 16 vCPUs (AMD EPYC, Intel Xeon).", "r²SCAN+rVV10 single point in our DFT code, with a search for lower electronic states, 13 runs (144 to 149 atoms): 165 to 632 s each on 16 vCPUs (AMD EPYC, AMD EPYC 9755, Intel Xeon).", "search for the step's paths with the learned potential PET-MAD and D3(BJ), 2 runs (149 to 163 atoms): 2,282 to 2,476 s each on 16 vCPUs (AMD EPYC, Intel Xeon).", "r²SCAN+rVV10 relaxation of a molecule in our DFT code, with the learned potential PET-MAD choosing the steps (5 atoms): 17 s on 8 vCPUs (AMD EPYC).", "r²SCAN+rVV10 single point of a molecule in our DFT code, with a search for lower electronic states (5 atoms): 21 s on 8 vCPUs (AMD EPYC).", "r²SCAN+rVV10 search for saddles and their ends in our DFT code, with the learned potential PET-MAD choosing the steps (149 atoms): 1,519 s on 16 vCPUs (AMD EPYC).", "search for the lowest product with the learned potential PET-MAD and D3(BJ) (149 atoms): 290 s on 16 vCPUs (Intel Xeon).", "rev-vdW-DF2 single point in our DFT code, with a search for lower electronic states, 2 runs (144 to 149 atoms): 89 to 262 s each on 16 vCPUs (AMD EPYC, AMD EPYC 9755).", "RPBE single point in our DFT code, with a search for lower electronic states, 2 runs (144 to 149 atoms): 103 to 198 s each on 16 vCPUs (AMD EPYC, AMD EPYC 9755).", "HSE06-D3(BJ) single point in our DFT code, with a search for lower electronic states (149 atoms): 31 s on one H100.", "rev-vdW-DF2 single point of a molecule in our DFT code, with a search for lower electronic states (5 atoms): 11 s on 8 vCPUs (AMD EPYC).", "RPBE single point of a molecule in our DFT code, with a search for lower electronic states (5 atoms): 7 s on 8 vCPUs (AMD EPYC).", "HSE06-D3(BJ) single point of a molecule in our DFT code, with a search for lower electronic states (5 atoms): 16 s on 8 vCPUs (AMD EPYC).", "HSE06-D3(BJ) single point in our DFT code, with a search for lower electronic states (144 atoms): 30 s on one H200.", "rev-vdW-DF2 single points on 3 structures in our DFT code, with a search for lower electronic states (149 atoms): 370 s on 16 vCPUs (AMD EPYC).", "RPBE single points on 3 structures in our DFT code, with a search for lower electronic states (149 atoms): 312 s on 16 vCPUs (AMD EPYC).", "HSE06-D3(BJ) single points on 3 structures in our DFT code, with a search for lower electronic states (149 atoms): 85 s on one H200.", "r²SCAN+rVV10 force constants by finite differences in our DFT code, 4 runs (144 to 149 atoms): 641 to 1,314 s each on 16 vCPUs (AMD EPYC).", "r²SCAN+rVV10 force constants by finite differences in our DFT code (5 atoms): 58 s on 8 vCPUs (AMD EPYC)."]}